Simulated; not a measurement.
{"series": "Core levels after adsorption of the methylsilanes on hydroxylated monoclinic ZrO₂(-111), with 4.5 bridging OH per nm²", "what_changes": "the number of methyl groups", "about": "These values are gathered from the members' own records, and the series may have further members that aren't given here. A pair of members is compared in the methods that have both. The methods disagree on it if two put it in opposite orders, each by more than any stated margin, and it's otherwise too close to tell if one is within that margin. Signs are counted likewise. A percentage is null where the mean size is within the margin. Agreement between methods doesn't show that they're right.", "quantities": [{"quantity": "Si 2p3/2 binding energy from the clean face's vacuum level, in eV", "methods_and_checks": ["Plane-wave PAW DFT in VASP 6.6.1, as the difference of total energies with and without a core hole, corrected on a surface for the hole's periodic images. Each functional takes the same structure, which r²SCAN+rVV10 in our DFT code relaxed, mostly from a learned potential's proposal. Each element's binding energies are tied to one measured line, so the functionals' agreement on their size shows little, and it's their changes between members that test them. The runs have a frozen core, and on our test molecules r²SCAN's 2p shifts of Al, Si, P and S were on average 6 to 7% larger than all-electron PySCF's, by up to 0.6 eV, and some metals' were off by as large a share or more. A small shift whose initial- and final-state parts nearly cancel can be off by a larger one. A member with unlike atoms of an element gives the sort that its note names. Unless the quantity names an element, that atom can be of another element from one member to the next, as the one that binds comes first. Outside metals each face has its own zero, its vacuum level, so a change of binding energy between faces includes that of their potentials, and spectra wouldn't show it as it stands. Members can differ in their site and coverage, and their own records have the known errors."], "members": [{"member": "SiH4", "note": "2p3/2 of Si in SiH4, bonded to 4 H, and to 2 O of the surface; its sort is unchecked against measurements", "r²SCAN": 105.22, "HSE06": 105.3, "PBEsol": 105.14}, {"member": "SiHMe3", "note": "2p3/2 of Si in SiHMe3, bonded to H and 3 C; its sort is unchecked against measurements", "r²SCAN": 105.45, "HSE06": 105.49, "PBEsol": 105.41}], "agreement": {"margin": 0.1, "all methods": {"on_each_member's_sign": {"agree": 2, "disagree": 0}, "on_each_pair's_order": {"agree": 1, "disagree": 0}}, "HSE06 against r²SCAN": {"on_each_member's_sign": {"agree": 2, "disagree": 0}, "on_each_pair's_order": {"agree": 1, "disagree": 0}, "mean_difference": 0.06, "mean_absolute_difference_as_percent_of_the_mean_size": 0.1, "mean_absolute_difference_in_changes_between_members_as_percent_of_their_mean_size": 17.4}, "PBEsol against r²SCAN": {"on_each_member's_sign": {"agree": 2, "disagree": 0}, "on_each_pair's_order": {"agree": 1, "disagree": 0}, "mean_difference": -0.06, "mean_absolute_difference_as_percent_of_the_mean_size": 0.1, "mean_absolute_difference_in_changes_between_members_as_percent_of_their_mean_size": 17.4}}}, {"quantity": "shift of the named atom's line from the free molecule's, in eV", "methods_and_checks": ["Plane-wave PAW DFT in VASP 6.6.1, as the difference of total energies with and without a core hole, corrected on a surface for the hole's periodic images. Each functional takes the same structure, which r²SCAN+rVV10 in our DFT code relaxed, mostly from a learned potential's proposal. Each element's binding energies are tied to one measured line, so the functionals' agreement on their size shows little, and it's their changes between members that test them. The runs have a frozen core, and on our test molecules r²SCAN's 2p shifts of Al, Si, P and S were on average 6 to 7% larger than all-electron PySCF's, by up to 0.6 eV, and some metals' were off by as large a share or more. A small shift whose initial- and final-state parts nearly cancel can be off by a larger one. A member with unlike atoms of an element gives the sort that its note names. Unless the quantity names an element, that atom can be of another element from one member to the next, as the one that binds comes first. Outside metals each face has its own zero, its vacuum level, so a change of binding energy between faces includes that of their potentials, and spectra wouldn't show it as it stands. Members can differ in their site and coverage, and their own records have the known errors."], "members": [{"member": "SiH4", "note": "2p3/2 of Si in SiH4, bonded to 4 H, and to 2 O of the surface; counted from free SiH4's Si bonded to 4 H; its sort is unchecked against measurements", "r²SCAN": -1.88, "HSE06": -1.8, "PBEsol": -1.96}, {"member": "SiHMe3", "note": "2p3/2 of Si in SiHMe3, bonded to H and 3 C; counted from free SiHMe3's Si bonded to H and 3 C; its sort is unchecked against measurements", "r²SCAN": -0.52, "HSE06": -0.49, "PBEsol": -0.58}], "agreement": {"margin": 0.1, "all methods": {"on_each_member's_sign": {"agree": 2, "disagree": 0}, "on_each_pair's_order": {"agree": 1, "disagree": 0}}, "HSE06 against r²SCAN": {"on_each_member's_sign": {"agree": 2, "disagree": 0}, "on_each_pair's_order": {"agree": 1, "disagree": 0}, "mean_difference": 0.055, "mean_absolute_difference_as_percent_of_the_mean_size": 4.6, "mean_absolute_difference_in_changes_between_members_as_percent_of_their_mean_size": 3.7}, "PBEsol against r²SCAN": {"on_each_member's_sign": {"agree": 2, "disagree": 0}, "on_each_pair's_order": {"agree": 1, "disagree": 0}, "mean_difference": -0.07, "mean_absolute_difference_as_percent_of_the_mean_size": 5.8, "mean_absolute_difference_in_changes_between_members_as_percent_of_their_mean_size": 1.5}}}, {"quantity": "shift from the substrate's own line, of a surface atom that the species has changed, in eV", "methods_and_checks": ["Plane-wave PAW DFT in VASP 6.6.1, as the difference of total energies with and without a core hole, corrected on a surface for the hole's periodic images. Each functional takes the same structure, which r²SCAN+rVV10 in our DFT code relaxed, mostly from a learned potential's proposal. Each element's binding energies are tied to one measured line, so the functionals' agreement on their size shows little, and it's their changes between members that test them. The runs have a frozen core, and on our test molecules r²SCAN's 2p shifts of Al, Si, P and S were on average 6 to 7% larger than all-electron PySCF's, by up to 0.6 eV, and some metals' were off by as large a share or more. A small shift whose initial- and final-state parts nearly cancel can be off by a larger one. A member with unlike atoms of an element gives the sort that its note names. Unless the quantity names an element, that atom can be of another element from one member to the next, as the one that binds comes first. Outside metals each face has its own zero, its vacuum level, so a change of binding energy between faces includes that of their potentials, and spectra wouldn't show it as it stands. Members can differ in their site and coverage, and their own records have the known errors."], "members": [{"member": "SiH4", "note": "1s of surface O bonded to 3 Zr, and to Si of the species; its sort is unchecked against measurements", "r²SCAN": 0.28, "HSE06": 0.32, "PBEsol": 0.28}, {"member": "SiHMe3", "note": "3d5/2 of surface Zr bonded to 6 O and H; its sort is unchecked against measurements", "r²SCAN": -0.27, "HSE06": -0.28, "PBEsol": -0.25}], "agreement": {"margin": 0.1, "all methods": {"on_each_member's_sign": {"agree": 2, "disagree": 0}, "on_each_pair's_order": {"agree": 1, "disagree": 0}}, "HSE06 against r²SCAN": {"on_each_member's_sign": {"agree": 2, "disagree": 0}, "on_each_pair's_order": {"agree": 1, "disagree": 0}, "mean_difference": 0.015, "mean_absolute_difference_as_percent_of_the_mean_size": 9.1, "mean_absolute_difference_in_changes_between_members_as_percent_of_their_mean_size": 9.1}, "PBEsol against r²SCAN": {"on_each_member's_sign": {"agree": 2, "disagree": 0}, "on_each_pair's_order": {"agree": 1, "disagree": 0}, "mean_difference": 0.01, "mean_absolute_difference_as_percent_of_the_mean_size": 3.6, "mean_absolute_difference_in_changes_between_members_as_percent_of_their_mean_size": 3.6}}}]}